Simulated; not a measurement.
{"step": "NH2NH* → NH2* + NH*", "face": "β-Mo₂N(001)", "about": "Part of a network of reactions for the thermal atomic layer deposition of Mo2N on itself. The slab was cut from the crystal at rev-vdW-DF2's lattice (a = 4.244, c = 7.987 Å), and is 10.3 Å thick, with its lowest 67% of atoms held and Mo and N outermost. In rev-vdW-DF2 it had the lowest surface energy of 12 endings with the film's own formula, of 8 low-index faces that aren't polar, each in its smallest cell. In rev-vdW-DF2's tests of this slab with Cl, CO and an adatom, a finer k-mesh than the energies' moved an energy of adsorption by up to 0.03 eV (1.3%), a wider cell (where the site was the same) by 0.01 eV (0.4%), and more held layers by 0.01 eV (0.6%), where the percentages are of those energies' mean size. In rev-vdW-DF2 3.5% of the bulk crystal's phonon modes are imaginary, down to 125i cm⁻¹, so it may distort, though this slab didn't. By that functional's static energies this ending would take up more N wherever the film is stable, so a lone fragment here binds to a face that would probably be partly covered. Vibrations are taken on a rigid slab, so by the reduced mass the stretch of a bond to one of its N, other than H's, can be a quarter or more too low. The film is taken to be this form of the crystal, though it may grow in another, or be amorphous.", "method": "Plane-wave PAW DFT in our DFT code. rev-vdW-DF2 made the structures and vibrations, from starts that learned potentials proposed, and r²SCAN+rVV10, optB88-vdW and RPBE are single points on those structures. optB88-vdW is close kin to rev-vdW-DF2, so their agreement shows little, and RPBE has no dispersion, so it binds large fragments too weakly. A star marks what is adsorbed. Each fragment is alone in its cell on a clean face, where a film that grows is crowded and rough. Energies are electronic, with no zero-point energy unless they say so. The slab is Mo72N36, with its lowest 72 atoms held, in a cell of 1.08 nm² by 25 Å, with a dipole correction. Its k-mesh is 2×2 shifted for structures and 3×3 shifted for energies, which are extrapolated from a Gaussian smearing of 0.2 eV. Each energy had a search for lower electronic states. rev-vdW-DF2's also tested for a magnet, and the other methods have spin only where it found one. Wavenumbers are with the slab held still, so by the reduced mass the stretch of a bond to one of its atoms is too low, by up to about half where that atom is much the lighter. Reactants and products are each at their lowest found, and apart, from runs that aren't among those timed here. Atoms count as bonded within 1.22 times the sum of their covalent radii plus 0.1 Å, and hollows of different stacking aren't told apart.", "search": "The learned potential PET-MAD began 18 scans and 40 guesses with the bonds half made, and refined the lowest, which it also tried at 24 other places. Another learned potential climbed from 32 copies of the lowest tops. DFT tried 1 of the lowest paths, and a lower one may exist. Moves between sites and conformers are taken to be faster than the step. One calculator jumped between all these structures, which is the likely cause of any warning on its trajectory's energy.", "known_errors": ["Against 15 barriers of small molecules on Ru, Rh, Ir and NiAl, derived from measurements (three are those of functionals that match molecular beams, one of them RPBE), the mean absolute error was 0.41 eV (46% of the mean size) in rev-vdW-DF2, 0.50 (55%) in r²SCAN+rVV10, 0.35 (39%) in optB88-vdW and 0.16 (18%) in RPBE. On average rev-vdW-DF2 put the 7 from the gas 0.56 eV (77%) too low, the 5 splittings on the surface 0.29 eV (31%) too low and the 3 recombinations 0.28 eV (22%) too high. In rev-vdW-DF2, 29 differences between them of over 0.2 eV (0.87 on average) were 58% off, and 86% had the right sign. So rev-vdW-DF2 missed our pass mark (0.2 eV and 25%, with differences under 50% off and 85% right in sign). RPBE met it. Trends between faces are barely tested. No measured case had a halogen, a precursor or a large ligand, or was on Mo or a silicide.", "A random 162 steps were searched again on PET-MAD alone, about three times as hard and from another seed. In rev-vdW-DF2 its top was over 0.1 eV lower (about 14% of a typical barrier) in 24, and that much higher in 11. Only 10 of the lower ones were converged saddles that lead to the products, and those were at most 0.5 eV lower.", "As a test of the program alone, VASP made r²SCAN+rVV10 single points on the same structures for 1099 steps of smaller fragments without spin. Its barriers differed from our DFT code's by a mean 0.004 eV (0.6% of their mean size), and by at most 0.03."], "outcome": "The top is a saddle that was converged on DFT's forces, with a negative curvature along its mode. DFT relaxations from its two sides gave the structures before and after it. Those could stop at 0.05 eV/Å, so either may be a shelf and no true minimum.", "top_above_the_reactants_eV": {"rev-vdW-DF2": 0.58, "r²SCAN+rVV10": 0.67, "optB88-vdW": 0.54, "RPBE": 0.57, "range": "0.13 eV, 22% of their mean size (0.13 eV without RPBE)"}, "reaction_energy_eV": {"rev-vdW-DF2": -1.83, "r²SCAN+rVV10": -1.85, "optB88-vdW": -1.86, "RPBE": -1.77, "range": "0.09 eV, 5% of their mean size (0.03 eV without RPBE)", "signs": "agree"}, "rates": {"about": "By transition-state theory, at kT/h over the highest in free energy of the top and the two sides, with no tunnelling, diffusion or count of equivalent paths. Where two fragments meet, a constant is per site, and is to be multiplied by both coverages. The adsorbate's atoms vibrate harmonically on a rigid slab, with imaginary modes and those under 50 cm⁻¹ raised to that, which understates the entropy of what is loosely bound.", "°C": [200, 300, 400], "forward": {"rev-vdW-DF2_zero_point_change_to_the_top_eV": -0.12, "rev-vdW-DF2_prefactor_over_the_top_at_300_°C_per_s": "1.2e+13", "log10_rate_constant_per_s": {"rev-vdW-DF2": [8.1, 9.1, 9.8], "r²SCAN+rVV10": [7.2, 8.3, 9.1], "optB88-vdW": [8.6, 9.4, 10.1], "RPBE": [8.2, 9.1, 9.8], "range": [1.4, 1.1, 1.0], "range_without_RPBE": [1.4, 1.1, 1.0]}}, "backward": {"rev-vdW-DF2_zero_point_change_to_the_top_eV": -0.02, "rev-vdW-DF2_prefactor_over_the_top_at_300_°C_per_s": "7.7e+12", "log10_rate_constant_per_s": {"rev-vdW-DF2": [-12.6, -8.1, -5.0], "r²SCAN+rVV10": [-13.7, -9.0, -5.8], "optB88-vdW": [-12.5, -8.0, -4.9], "RPBE": [-11.9, -7.6, -4.5], "range": [1.8, 1.4, 1.3], "range_without_RPBE": [1.2, 1.0, 0.9]}}}, "in_rev-vdW-DF2": {"apart": {"NH2NH*": "N to 2 Mo; N to 1 Mo", "NH2*": "N to 2 Mo", "NH*": "N to 4 Mo"}, "along_the_path": {"before": {"eV_against_the_top_on_the_structures_mesh": -0.58, "parting_N1–N3_Å": 1.47, "bonded": "N to 2 Mo; N to 1 Mo"}, "top": {"eV_against_the_top_on_the_structures_mesh": 0.0, "parting_N1–N3_Å": 1.92, "bonded": "N to 2 Mo; N to 1 Mo"}, "after": {"eV_against_the_top_on_the_structures_mesh": -1.68, "parting_N1–N3_Å": 3.19, "bonded": "N to 2 Mo; N to 1 Mo"}}, "at_the_top": {"bonds_to_the_slab_Å": {"N1–Mo(s)": [2.1, 2.17], "N3–Mo(s)": [2.12]}, "own_bonds_Å": {"N1–H2": 1.03, "N3–H4": 1.02, "N3–H5": 1.03}, "bader_charge_e": -0.76, "bader_charges_e": {"N1": -0.94, "H2": 0.34, "N3": -0.89, "H4": 0.36, "H5": 0.36}, "work_function_eV": {"clean": 4.15, "with_it": 3.66}, "d_band_centre_of_the_bonded_atoms_when_clean_eV": -0.32, "largest_move_of_a_slab_atom_Å": 0.19, "wavenumbers_cm-1": "494i 183 242 304 418 425 590 633 753 812 824 1481 3274 3329 3436", "structure_Å": "N1 0.00 0.00 1.26; H2 -0.52 -0.04 2.15; N3 1.72 -0.73 1.72; H4 1.37 -1.45 2.36; H5 2.19 0.00 2.26; Mo(s) -0.58 -1.26 -0.33; Mo(s) -0.48 1.54 -0.19; Mo(s) 2.37 -1.31 -0.21"}}, "run_times": ["a search for a fragment's poses with the learned potential PET-MAD (113 atoms): 312 s on 16 vCPUs (AMD EPYC).", "a search for a step's saddles with the learned potential PET-MAD (113 atoms): 965 s on 16 vCPUs (AMD EPYC).", "rev-vdW-DF2 search for a saddle and its ends in our DFT code, with the learned potential PET-MAD choosing the steps (113 atoms): 491 s on 16 vCPUs (AMD EPYC).", "rev-vdW-DF2 relaxation of a slab in our DFT code (108 atoms): 56 s on 16 vCPUs (AMD EPYC).", "rev-vdW-DF2 single point on a slab in our DFT code, with a search for lower electronic states, 3 runs (108 to 113 atoms): 35 to 1,225 s each on 16 vCPUs (AMD EPYC, Intel Xeon).", "r²SCAN+rVV10 single point on a slab in our DFT code, with a search for lower electronic states, 2 runs (108 to 113 atoms): 204 to 332 s each on 16 vCPUs (AMD EPYC, Intel Xeon).", "optB88-vdW single point on a slab in our DFT code, with a search for lower electronic states, 2 runs (108 to 113 atoms): 59 to 247 s each on 16 vCPUs (AMD EPYC, Intel Xeon).", "RPBE single point on a slab in our DFT code, with a search for lower electronic states, 2 runs (108 to 113 atoms): 70 to 180 s each on 16 vCPUs (AMD EPYC, Intel Xeon).", "searches for saddles and their ends with a learned potential, and not DFT (113 atoms): 6 s on one shared H100.", "rev-vdW-DF2 force constants of an adsorbate by finite differences in our DFT code (113 atoms): 2,324 s on 16 vCPUs (Intel Xeon)."]}